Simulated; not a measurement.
{"formula": "MgRuRhSb", "space_group": "F-43m", "property": "band gap", "method": {"name": "HSE06, without phonons or spin–orbit coupling, but for the values that name the coupling", "program": "dft", "known_error": "In our tests HSE06 closed several narrow gaps, of up to 0.3 eV, and an optical one of 0.75 eV. A zero can also be false where the real crystal has a lower symmetry."}, "values": {"band_gap_eV": 0.0, "band_gap_with_spin_orbit_eV": 0.0}, "structure": {"cell": {"a": 6.267}, "sites": [["Mg", "4a", 0, 0, 0], ["Ru", "4c", 0.25, 0.25, 0.25], ["Rh", "4d", 0.75, 0.75, 0.75], ["Sb", "4b", 0.5, 0.5, 0.5]], "relaxed_in": "r²SCAN", "starting_structure": "a calculated one from the Alexandria database"}, "ground_state": {"method": "r²SCAN", "program": "dft", "energy_above_hull_meV_per_atom": 59, "band_gap_eV": 0.0, "band_gap_with_spin_orbit_eV": 0.0, "magnetic_order": "none"}, "notes_on_the_results": {"notes": ["When HSE06 is made self-consistent with spin–orbit coupling, there is still no gap."]}, "run_times": {"this_property": ["HSE06 single point with band energies (4 atoms, 6×6×6 k-mesh, bands at 4 k-points): 12 s on 16 vCPUs (AMD EPYC).", "r²SCAN+SOC single point with band energies (4 atoms, 432 k-points, with a search for the band edges over many further k-points): 17 s on 4 vCPUs (AMD EPYC).", "HSE06+SOC single point with band energies (4 atoms, 6×6×6 k-mesh, bands at 2 k-points): 54 s on 16 vCPUs (AMD EPYC).", "Together these used 19 vCPU-minutes."]}}